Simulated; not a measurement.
{"formula": "C12H28Cs2MgN12O22", "space_group": "P-1", "property": "band gap under pressure", "method": {"name": "r²SCAN+rVV10, from cells of slightly less and more volume with the shape and atoms relaxed, at 0 K", "program": "dft", "known_error": "In our tests of r²SCAN on nine mostly stiff crystals without moments, the gap's dE/d ln V was on average 1.0 eV from the measured one and its dE/dP 7 meV per GPa, though a soft crystal's error per GPa can be many times that."}, "notes": ["The remaining notes are on the crystal's structure and ground state.", "The gap in r²SCAN+rVV10 is typically 20 to 30% too narrow, by our tests."], "caution": "Some of these results are doubtful; see the notes after them.", "values": {"gap_slope_with_pressure_meV_per_GPa": null, "gap_slope_with_log_volume_eV": null, "least_direct_gap_slope_with_log_volume_eV": null, "hydrostatic_bulk_modulus_GPa": null}, "structure": {"cell": {"a": 6.524, "b": 11.537, "c": 11.722, "alpha": 113.57, "beta": 102.69, "gamma": 103.17}, "sites": [["Cs", "2i", 0.1657, 0.9484, 0.3321], ["Mg", "1a", 0, 0, 0], ["C", "2i", 0.236, 0.4773, 0.8578], ["C", "2i", 0.2393, 0.4775, 0.4511], ["C", "2i", 0.2448, 0.4776, 0.2545], ["C", "2i", 0.3319, 0.6909, 0.4474], ["C", "2i", 0.338, 0.6878, 0.8488], ["C", "2i", 0.3533, 0.6941, 0.052], ["O", "2i", 0.0155, 0.1291, 0.1882], ["O", "2i", 0.141, 0.1603, 0.971], ["O", "2i", 0.1593, 0.1933, 0.5518], ["O", "2i", 0.1813, 0.3538, 0.8069], ["O", "2i", 0.2176, 0.4199, 0.1332], ["O", "2i", 0.2109, 0.4204, 0.5198], ["O", "2i", 0.2728, 0.9846, 0.714], ["O", "2i", 0.3139, 0.0023, 0.0831], ["O", "2i", 0.3646, 0.7438, 0.7792], ["O", "2i", 0.3928, 0.7565, 0.1738], ["O", "2i", 0.3754, 0.8139, 0.5002], ["N", "2i", 0.2112, 0.4089, 0.3217], ["N", "2i", 0.2601, 0.548, 0.7888], ["N", "2i", 0.2771, 0.555, 0.9895], ["N", "2i", 0.301, 0.6167, 0.5118], ["N", "2i", 0.3084, 0.6167, 0.3177], ["N", "2i", 0.3867, 0.7595, 0.9809], ["H", "2i", 0.0846, 0.2291, 0.237], ["H", "2i", 0.1058, 0.8976, 0.7811], ["H", "2i", 0.1603, 0.2542, 0.5136], ["H", "2i", 0.1566, 0.2527, 0.033], ["H", "2i", 0.1902, 0.2528, 0.6451], ["H", "2i", 0.2375, 0.497, 0.689], ["H", "2i", 0.2921, 0.1678, 0.9688], ["H", "2i", 0.2559, 0.5053, 0.0451], ["H", "2i", 0.2982, 0.921, 0.6386], ["H", "2i", 0.3206, 0.6661, 0.6111], ["H", "2i", 0.3396, 0.6683, 0.2652], ["H", "2i", 0.3618, 0.9241, 0.048], ["H", "2i", 0.3962, 0.0704, 0.7525], ["H", "2i", 0.4471, 0.0847, 0.1348]], "relaxed_in": "r²SCAN+rVV10", "starting_structure": "a measured one from the Crystallography Open Database"}, "ground_state": {"method": "r²SCAN+rVV10", "program": "dft", "energy_above_hull_meV_per_atom": 19, "band_gap_eV": 5.04, "magnetic_order": "none"}, "notes_on_the_results": {"notes": ["Under pressure the cell's shape doesn't follow smoothly, so the numbers that follow may be far off, and don't count as results. With 2% less and more volume (steps of 0.02 in ln V), and the shape and atoms relaxed, the pressure changes by +0.46 and −0.40 GPa, which is a bulk modulus of 21.4 GPa. Each 1% of volume changes a by 0.64%, b by 0.20% and c by 0.18%, and the angles too. The r²SCAN+rVV10 gap changes by −33 meV when squeezed and by +32 meV when stretched, so dE/d ln V is 1.63 eV and dE/dP is −75.9 meV per GPa. The least direct gap changes by −28 meV when squeezed and by +28 meV when stretched, so its dE/d ln V is 1.40 eV and its dE/dP is −65.4 meV per GPa.", "Its elastic constants didn't settle whether the structure is mechanically stable, and these results are for it with its symmetry kept."]}, "run_times": {"this_property": ["r²SCAN+rVV10 relaxation in a fixed cell, 11 runs (77 atoms, 60 k-points): from 59 s (4 steps) to 2.5 min (7 steps) on 16 vCPUs, summing to 18 min.", "r²SCAN+rVV10 single point with band energies, 3 runs (77 atoms, 16 k-points, bands at 51 k-points): 17 to 40 s each on 16 vCPUs, summing to 89 s.", "Together these used 5.3 vCPU-hours."]}}